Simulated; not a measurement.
{"material": "amorphous Lu₀.₉Si₀.₁O₁.₅₅ on 4H-SiC", "family": "amorphous insulators on GaN and silicon carbide", "design": {"channel": "4H-SiC", "host": "Lu", "guest": "Si", "share": 0.1, "nitrogen": 0}, "what": "one periodic stack of amorphous Lu₀.₉Si₀.₁O₁.₅₅ and 4H-SiC(0001), with two interfaces", "formula": "Lu34C120H24O71Si124", "method": "Quenched from the melt with the learned potential PET-MAD, and partly relaxed in r²SCAN with the channel's inner planes held. The barriers use this stack's line-up, HSE06 edges for the channel, and dielectric-dependent PBE0 edges for the vibrating glass. The channel is two mirrored halves, whose backs are capped with hydrogen and face each other across a gap.", "check_against_measurements": {"summary": "Barriers for holes were compared with 18 photoemission values from three groups, mostly of simple oxides on GaN. A change of insulator within one group's values was 0.63 eV off, against 1.03 eV for predicting no change, but among the metal oxides alone it was hardly better than predicting no change. Barriers for electrons failed the same check (1.6 eV off, no better than no change), and oxynitrides, the interface's own dipole and the other properties are unchecked.", "properties": {"barrier for holes": {"bar": "missed, with an error in a change of 0.63 eV, where 0.5 was allowed and predicting no change gives 1.03", "least_change_taken_as_resolved": "0.65 eV"}}, "failed": {"barrier for electrons": "an error in a change of 1.63 eV, against a bar of 0.50 and 1.60 for predicting no change"}}, "known_limit": "Against 12 measured cases on GaN and SiC, ten of this method's conduction edges were within about 0.8 eV, as often high as low. MgO's was about 3 eV too low, and that of an oxide of Al and Ti 1.5 eV too high. So a change in the barrier for electrons between insulators was no better than predicting none.", "caveats": ["By our own rule, a cell is partly crystallised if its cations' strongest Bragg peak is over half a perfect crystal's. Glassy ones have 0.15 to 0.4 of it, and some lie between.", "The hybrid's gaps of these glasses can miss those of real films by about 2 eV either way. Silica's is 9.9 eV against a measured 8.9 (Afanas'ev and Stesmans, 2000), and MgO's barriers on GaN are 2.3 eV for holes and 0.1 for electrons, against a measured 1.2 and 2.8 (Supardan and colleagues, 2019)."], "quench_ps": 13.8, "partly_crystallised": false, "strongest_bragg_peak_of_the_cations": 0.396, "barriers_ev": {"electrons": 1.061, "holes": 1.68}, "r2scan_gap_at_one_k_point_ev": 1.634, "largest_force_left_ev_angstrom": 0.114, "structure_from_learned_potential": {"lattice_angstrom": [[9.228, 5.328, 0.0], [-9.228, 5.328, 0.0], [0.0, 0.0, 44.648]], "sites_fractional": [["Si", 0.999, 0.5038, 0.6145], ["Si", 0.1662, 0.8379, 0.6127], ["Si", 0.0045, 0.0032, 0.6141], ["Si", 0.1706, 0.3367, 0.6148], ["Si", 0.3311, 0.6706, 0.6148], ["Si", 0.3348, 0.1731, 0.6125], ["Si", 0.5014, 0.5096, 0.6115], ["Si", 0.6638, 0.8325, 0.6128], ["Si", 0.4983, 0.0021, 0.6145], ["Si", 0.6679, 0.3388, 0.6155], ["Si", 0.8297, 0.6679, 0.6138], ["Si", 0.8329, 0.1693, 0.6144], ["C", 0.1654, 0.6691, 0.5999], ["C", 0.3343, 0.0044, 0.5995], ["C", 0.1674, 0.1705, 0.5992], ["C", 0.3322, 0.5044, 0.5997], ["C", 0.4991, 0.8357, 0.6002], ["C", 0.5027, 0.3404, 0.5999], ["C", 0.6682, 0.6713, 0.5983], ["C", 0.8329, 0.0014, 0.6009], ["C", 0.6662, 0.1699, 0.6007], ["C", 0.8332, 0.5032, 0.6003], ["C", 0.9974, 0.8338, 0.5998], ["C", 0.0011, 0.3361, 0.6011], ["Si", 0.1663, 0.6667, 0.5575], ["Si", 0.3337, 0.0008, 0.5572], ["Si", 0.1666, 0.1674, 0.5572], ["Si", 0.3326, 0.5006, 0.5573], ["Si", 0.4997, 0.8337, 0.5575], ["Si", 0.5008, 0.3345, 0.5574], ["Si", 0.6673, 0.6676, 0.5565], ["Si", 0.8332, 0.0003, 0.5578], ["Si", 0.6665, 0.1673, 0.5579], ["Si", 0.8333, 0.5005, 0.5576], ["Si", 0.9992, 0.833, 0.5574], ["Si", 0.0003, 0.3338, 0.558], ["C", 0.1667, 0.5, 0.5434], ["C", 0.3333, 0.8333, 0.5434], ["C", 0.1667, 1.0, 0.5434], ["C", 0.3333, 0.3333, 0.5434], ["C", 0.5, 0.6667, 0.5434], ["C", 0.5, 0.1667, 0.5434], ["C", 0.6667, 0.5, 0.5434], ["C", 0.8333, 0.8333, 0.5434], ["C", 0.6667, 1.0, 0.5434], ["C", 0.8333, 0.3333, 0.5434], ["C", 0.0, 0.6667, 0.5434], ["C", 0.0, 0.1667, 0.5434], ["Si", 0.1667, 0.5, 0.501], ["Si", 0.3333, 0.8333, 0.501], ["Si", 0.1667, 1.0, 0.501], ["Si", 0.3333, 0.3333, 0.501], ["Si", 0.5, 0.6667, 0.501], ["Si", 0.5, 0.1667, 0.501], ["Si", 0.6667, 0.5, 0.501], ["Si", 0.8333, 0.8333, 0.501], ["Si", 0.6667, 1.0, 0.501], ["Si", 0.8333, 0.3333, 0.501], ["Si", 0.0, 0.6667, 0.501], ["Si", 0.0, 0.1667, 0.501], ["C", 0.1667, 0.6667, 0.4869], ["C", 0.3333, 0.0, 0.4869], ["C", 0.1667, 0.1667, 0.4869], ["C", 0.3333, 0.5, 0.4869], ["C", 0.5, 0.8333, 0.4869], ["C", 0.5, 0.3333, 0.4869], ["C", 0.6667, 0.6667, 0.4869], ["C", 0.8333, 0.0, 0.4869], ["C", 0.6667, 0.1667, 0.4869], ["C", 0.8333, 0.5, 0.4869], ["C", 0.0, 0.8333, 0.4869], ["C", 0.0, 0.3333, 0.4869], ["Si", 0.1667, 0.6667, 0.4446], ["Si", 0.3333, 0.0, 0.4446], ["Si", 0.1667, 0.1667, 0.4446], ["Si", 0.3333, 0.5, 0.4446], ["Si", 0.5, 0.8333, 0.4446], ["Si", 0.5, 0.3333, 0.4446], ["Si", 0.6667, 0.6667, 0.4446], ["Si", 0.8333, 0.0, 0.4446], ["Si", 0.6667, 0.1667, 0.4446], ["Si", 0.8333, 0.5, 0.4446], ["Si", 0.0, 0.8333, 0.4446], ["Si", 0.0, 0.3333, 0.4446], ["C", 1.0, 0.5, 0.4306], ["C", 0.1667, 0.8333, 0.4306], ["C", 0.0, 0.0, 0.4306], ["C", 0.1667, 0.3333, 0.4306], ["C", 0.3333, 0.6667, 0.4306], ["C", 0.3333, 0.1667, 0.4306], ["C", 0.5, 0.5, 0.4306], ["C", 0.6667, 0.8333, 0.4306], ["C", 0.5, 1.0, 0.4306], ["C", 0.6667, 0.3333, 0.4306], ["C", 0.8333, 0.6667, 0.4306], ["C", 0.8333, 0.1667, 0.4306], ["Si", 1.0, 0.5, 0.3882], ["Si", 0.1667, 0.8333, 0.3882], ["Si", 0.0, 0.0, 0.3882], ["Si", 0.1667, 0.3333, 0.3882], ["Si", 0.3333, 0.6667, 0.3882], ["Si", 0.3333, 0.1667, 0.3882], ["Si", 0.5, 0.5, 0.3882], ["Si", 0.6667, 0.8333, 0.3882], ["Si", 0.5, 1.0, 0.3882], ["Si", 0.6667, 0.3333, 0.3882], ["Si", 0.8333, 0.6667, 0.3882], ["Si", 0.8333, 0.1667, 0.3882], ["C", 0.1667, 0.6667, 0.3741], ["C", 0.3333, 0.0, 0.3741], ["C", 0.1667, 0.1667, 0.3741], ["C", 0.3333, 0.5, 0.3741], ["C", 0.5, 0.8333, 0.3741], ["C", 0.5, 0.3333, 0.3741], ["C", 0.6667, 0.6667, 0.3741], ["C", 0.8333, 0.0, 0.3741], ["C", 0.6667, 0.1667, 0.3741], ["C", 0.8333, 0.5, 0.3741], ["C", 0.0, 0.8333, 0.3741], ["C", 0.0, 0.3333, 0.3741], ["H", 0.1667, 0.6667, 0.3501], ["H", 0.3333, 0.0, 0.3501], ["H", 0.1667, 0.1667, 0.3501], ["H", 0.3333, 0.5, 0.3501], ["H", 0.5, 0.8333, 0.3501], ["H", 0.5, 0.3333, 0.3501], ["H", 0.6667, 0.6667, 0.3501], ["H", 0.8333, 0.0, 0.3501], ["H", 0.6667, 0.1667, 0.3501], ["H", 0.8333, 0.5, 0.3501], ["H", 0.0, 0.8333, 0.3501], ["H", 0.0, 0.3333, 0.3501], ["Si", 0.9999, 0.5053, 0.9982], ["Si", 0.1674, 0.8375, 0.0006], ["Si", 0.9971, 0.999, 0.0007], ["Si", 0.1682, 0.3386, 0.9996], ["Si", 0.333, 0.669, 0.9987], ["Si", 0.3335, 0.1639, 0.0001], ["Si", 0.4954, 0.5011, 0.999], ["Si", 0.6648, 0.8342, 0.0006], ["Si", 0.5017, 0.0004, 0.9991], ["Si", 0.6691, 0.333, 0.9992], ["Si", 0.8262, 0.6653, 0.0001], ["Si", 0.8348, 0.1707, 0.0002], ["C", 0.1663, 0.669, 0.0136], ["C", 0.3354, 0.0009, 0.0149], ["C", 0.1662, 0.1679, 0.0136], ["C", 0.3326, 0.5025, 0.0144], ["C", 0.4986, 0.8341, 0.0142], ["C", 0.5004, 0.3346, 0.013], ["C", 0.6621, 0.6659, 0.0145], ["C", 0.8335, 0.0031, 0.0146], ["C", 0.6674, 0.1672, 0.0142], ["C", 0.8327, 0.5013, 0.0141], ["C", 0.9966, 0.8325, 0.0143], ["C", 0.0009, 0.338, 0.0135], ["Si", 0.1665, 0.6667, 0.0559], ["Si", 0.334, 0.0001, 0.0565], ["Si", 0.1667, 0.167, 0.056], ["Si", 0.3333, 0.5006, 0.0562], ["Si", 0.4998, 0.8333, 0.0561], ["Si", 0.5003, 0.3337, 0.0557], ["Si", 0.6655, 0.6665, 0.0564], ["Si", 0.8327, 0.0, 0.0565], ["Si", 0.6666, 0.1667, 0.0562], ["Si", 0.8334, 0.5002, 0.0561], ["Si", 0.9993, 0.8329, 0.0563], ["Si", 0.0003, 0.3346, 0.0559], ["C", 0.1667, 0.5, 0.0704], ["C", 0.3333, 0.8333, 0.0704], ["C", 0.1667, 1.0, 0.0704], ["C", 0.3333, 0.3333, 0.0704], ["C", 0.5, 0.6667, 0.0704], ["C", 0.5, 0.1667, 0.0704], ["C", 0.6667, 0.5, 0.0704], ["C", 0.8333, 0.8333, 0.0704], ["C", 0.6667, 1.0, 0.0704], ["C", 0.8333, 0.3333, 0.0704], ["C", 0.0, 0.6667, 0.0704], ["C", 0.0, 0.1667, 0.0704], ["Si", 0.1667, 0.5, 0.1128], ["Si", 0.3333, 0.8333, 0.1128], ["Si", 0.1667, 1.0, 0.1128], ["Si", 0.3333, 0.3333, 0.1128], ["Si", 0.5, 0.6667, 0.1128], ["Si", 0.5, 0.1667, 0.1128], ["Si", 0.6667, 0.5, 0.1128], ["Si", 0.8333, 0.8333, 0.1128], ["Si", 0.6667, 1.0, 0.1128], ["Si", 0.8333, 0.3333, 0.1128], ["Si", 0.0, 0.6667, 0.1128], ["Si", 0.0, 0.1667, 0.1128], ["C", 0.1667, 0.6667, 0.1269], ["C", 0.3333, 0.0, 0.1269], ["C", 0.1667, 0.1667, 0.1269], ["C", 0.3333, 0.5, 0.1269], ["C", 0.5, 0.8333, 0.1269], ["C", 0.5, 0.3333, 0.1269], ["C", 0.6667, 0.6667, 0.1269], ["C", 0.8333, 0.0, 0.1269], ["C", 0.6667, 0.1667, 0.1269], ["C", 0.8333, 0.5, 0.1269], ["C", 0.0, 0.8333, 0.1269], ["C", 0.0, 0.3333, 0.1269], ["Si", 0.1667, 0.6667, 0.1692], ["Si", 0.3333, 0.0, 0.1692], ["Si", 0.1667, 0.1667, 0.1692], ["Si", 0.3333, 0.5, 0.1692], ["Si", 0.5, 0.8333, 0.1692], ["Si", 0.5, 0.3333, 0.1692], ["Si", 0.6667, 0.6667, 0.1692], ["Si", 0.8333, 0.0, 0.1692], ["Si", 0.6667, 0.1667, 0.1692], ["Si", 0.8333, 0.5, 0.1692], ["Si", 0.0, 0.8333, 0.1692], ["Si", 0.0, 0.3333, 0.1692], ["C", 1.0, 0.5, 0.1832], ["C", 0.1667, 0.8333, 0.1832], ["C", 0.0, 0.0, 0.1832], ["C", 0.1667, 0.3333, 0.1832], ["C", 0.3333, 0.6667, 0.1832], ["C", 0.3333, 0.1667, 0.1832], ["C", 0.5, 0.5, 0.1832], ["C", 0.6667, 0.8333, 0.1832], ["C", 0.5, 1.0, 0.1832], ["C", 0.6667, 0.3333, 0.1832], ["C", 0.8333, 0.6667, 0.1832], ["C", 0.8333, 0.1667, 0.1832], ["Si", 1.0, 0.5, 0.2256], ["Si", 0.1667, 0.8333, 0.2256], ["Si", 0.0, 0.0, 0.2256], ["Si", 0.1667, 0.3333, 0.2256], ["Si", 0.3333, 0.6667, 0.2256], ["Si", 0.3333, 0.1667, 0.2256], ["Si", 0.5, 0.5, 0.2256], ["Si", 0.6667, 0.8333, 0.2256], ["Si", 0.5, 1.0, 0.2256], ["Si", 0.6667, 0.3333, 0.2256], ["Si", 0.8333, 0.6667, 0.2256], ["Si", 0.8333, 0.1667, 0.2256], ["C", 0.1667, 0.6667, 0.2397], ["C", 0.3333, 0.0, 0.2397], ["C", 0.1667, 0.1667, 0.2397], ["C", 0.3333, 0.5, 0.2397], ["C", 0.5, 0.8333, 0.2397], ["C", 0.5, 0.3333, 0.2397], ["C", 0.6667, 0.6667, 0.2397], ["C", 0.8333, 0.0, 0.2397], ["C", 0.6667, 0.1667, 0.2397], ["C", 0.8333, 0.5, 0.2397], ["C", 0.0, 0.8333, 0.2397], ["C", 0.0, 0.3333, 0.2397], ["H", 0.1667, 0.6667, 0.2637], ["H", 0.3333, 0.0, 0.2637], ["H", 0.1667, 0.1667, 0.2637], ["H", 0.3333, 0.5, 0.2637], ["H", 0.5, 0.8333, 0.2637], ["H", 0.5, 0.3333, 0.2637], ["H", 0.6667, 0.6667, 0.2637], ["H", 0.8333, 0.0, 0.2637], ["H", 0.6667, 0.1667, 0.2637], ["H", 0.8333, 0.5, 0.2637], ["H", 0.0, 0.8333, 0.2637], ["H", 0.0, 0.3333, 0.2637], ["Lu", 0.6475, 0.1689, 0.6812], ["Si", 0.6663, 0.6656, 0.6701], ["O", 0.4569, 0.5914, 0.8429], ["Lu", 0.6567, 0.0794, 0.8098], ["O", 0.4732, 0.9784, 0.8916], ["Lu", 0.2322, 0.795, 0.8019], ["O", 0.4707, 0.2489, 0.9114], ["O", 0.8073, 0.6583, 0.964], ["O", 0.3814, 0.208, 0.8426], ["Lu", 0.4743, 0.8132, 0.6873], ["O", 0.8495, 0.3961, 0.8002], ["O", 0.8969, 0.7964, 0.8961], ["Si", 0.0189, 0.96, 0.8874], ["O", 0.0074, 0.0129, 0.8543], ["O", 0.3823, 0.4804, 0.7812], ["O", 0.7988, 0.656, 0.6512], ["O", 0.0516, 0.3701, 0.7598], ["O", 0.0099, 0.7096, 0.7826], ["O", 0.8307, 0.5118, 0.9118], ["O", 0.9905, 0.397, 0.8897], ["O", 0.5401, 0.5418, 0.8988], ["Lu", 0.2763, 0.0195, 0.6814], ["O", 0.6742, 0.3447, 0.6519], ["O", 0.335, 0.6676, 0.9628], ["Lu", 0.2782, 0.5536, 0.7456], ["O", 0.8388, 0.1712, 0.9635], ["O", 0.9935, 0.5116, 0.9617], ["O", 0.9961, 0.5067, 0.6515], ["O", 0.4879, 0.6929, 0.7239], ["O", 0.7603, 0.7844, 0.6975], ["Lu", 0.5272, 0.4694, 0.7442], ["Lu", 0.6253, 0.4535, 0.9327], ["Lu", 0.3347, 0.0013, 0.8592], ["O", 0.204, 0.3576, 0.8451], ["Lu", 0.0967, 0.6272, 0.8753], ["O", 0.3256, 0.1476, 0.9638], ["Lu", 0.9057, 0.9752, 0.8089], ["O", 0.1876, 0.3438, 0.6516], ["O", 0.478, 0.1938, 0.7027], ["Lu", 0.7049, 0.8566, 0.7414], ["O", 0.1834, 0.574, 0.8308], ["Lu", 0.107, 0.1807, 0.743], ["O", 0.1771, 0.0507, 0.7183], ["Lu", 0.349, 0.9849, 0.9321], ["O", 0.4949, 0.999, 0.6513], ["O", 0.7566, 0.7247, 0.8258], ["Lu", 0.5313, 0.6956, 0.7997], ["O", 0.9949, 0.7, 0.7075], ["Lu", 0.4348, 0.0955, 0.7477], ["O", 0.6414, 0.1377, 0.7643], ["Lu", 0.6751, 0.7286, 0.8707], ["O", 0.2494, 0.9516, 0.7704], ["Lu", 0.8017, 0.5819, 0.7928], ["O", 0.2281, 0.3301, 0.9052], ["O", 0.8333, 0.1675, 0.6517], ["O", 0.1523, 0.8097, 0.846], ["O", 0.6935, 0.9224, 0.7893], ["Lu", 0.3771, 0.3593, 0.679], ["Lu", 0.8531, 0.3377, 0.9289], ["Si", 0.2883, 0.5348, 0.8512], ["Lu", 0.0389, 0.3617, 0.8068], ["O", 0.9737, 0.1653, 0.7078], ["O", 0.3386, 0.1864, 0.6489], ["Lu", 0.7905, 0.9771, 0.9406], ["Lu", 0.3938, 0.3327, 0.8799], ["O", 0.3289, 0.6801, 0.6512], ["O", 0.1665, 0.849, 0.9646], ["O", 0.1785, 0.7726, 0.9097], ["O", 0.681, 0.3308, 0.9631], ["O", 0.4383, 0.9726, 0.8221], ["Lu", 0.1702, 0.1717, 0.9384], ["O", 0.1027, 0.1786, 0.7929], ["O", 0.3264, 0.8721, 0.7049], ["O", 0.3574, 0.7191, 0.7796], ["O", 0.1667, 0.8471, 0.6489], ["O", 0.9726, 0.0622, 0.9086], ["O", 0.5026, 0.9975, 0.9631], ["O", 0.9857, 0.9979, 0.9641], ["Si", 0.6187, 0.9674, 0.8886], ["O", 0.5994, 0.5219, 0.6949], ["Lu", 0.0249, 0.3495, 0.6818], ["O", 0.6533, 0.9235, 0.856], ["Lu", 0.9902, 0.2153, 0.8733], ["O", 0.305, 0.3705, 0.7226], ["O", 0.6674, 0.9911, 0.7039], ["Lu", 0.3206, 0.2815, 0.8047], ["O", 0.6685, 0.6646, 0.7677], ["O", 0.2878, 0.5997, 0.8839], ["O", 0.1777, 0.3465, 0.9631], ["O", 0.9308, 0.9479, 0.7577], ["Lu", 0.9867, 0.7023, 0.9352], ["Lu", 0.828, 0.3347, 0.753], ["O", 0.5129, 0.5402, 0.6484], ["Lu", 0.0564, 0.8491, 0.7444], ["O", 0.1866, 0.0255, 0.8992], ["Lu", 0.3499, 0.544, 0.9284], ["O", 0.0155, 0.0058, 0.6501], ["O", 0.8824, 0.166, 0.8284], ["O", 0.4893, 0.5022, 0.9623], ["O", 0.1672, 0.5347, 0.7052], ["O", 0.6186, 0.8387, 0.9098], ["O", 0.6571, 0.81, 0.6509], ["Lu", 0.8017, 0.5166, 0.6955], ["O", 0.4486, 0.2735, 0.7697], ["Lu", 0.1481, 0.687, 0.6804], ["Lu", 0.8556, 0.9986, 0.678], ["O", 0.7456, 0.4782, 0.7451], ["O", 0.7575, 0.1169, 0.9028], ["O", 0.8333, 0.3399, 0.7038]]}, "structure_after_r2scan": {"lattice_angstrom": [[9.228, 5.328, 0.0], [-9.228, 5.328, 0.0], [0.0, 0.0, 44.648]], "sites_fractional": [["Si", 0.9977, 0.4993, 0.6145], ["Si", 0.1644, 0.8335, 0.6129], ["Si", 0.0032, 0.9995, 0.6142], ["Si", 0.1697, 0.3333, 0.6141], ["Si", 0.3297, 0.6667, 0.6143], ["Si", 0.3334, 0.1689, 0.6125], ["Si", 0.5007, 0.5062, 0.6112], ["Si", 0.6631, 0.8283, 0.6127], ["Si", 0.4969, 0.9976, 0.6139], ["Si", 0.6674, 0.3343, 0.6153], ["Si", 0.8288, 0.6636, 0.6135], ["Si", 0.8315, 0.1643, 0.6143], ["C", 0.1639, 0.6656, 0.5997], ["C", 0.3327, 0.0008, 0.5995], ["C", 0.1664, 0.1668, 0.5991], ["C", 0.3318, 0.5013, 0.5993], ["C", 0.4986, 0.832, 0.5999], ["C", 0.5018, 0.3369, 0.6], ["C", 0.6677, 0.6677, 0.598], ["C", 0.8322, 0.9977, 0.6007], ["C", 0.6653, 0.1662, 0.6005], ["C", 0.8324, 0.4996, 0.6002], ["C", 0.9964, 0.8304, 0.5998], ["C", 0.9998, 0.3323, 0.601], ["Si", 0.1659, 0.6661, 0.5576], ["Si", 0.3333, 0.0001, 0.5574], ["Si", 0.1664, 0.1666, 0.5573], ["Si", 0.3325, 0.5001, 0.5572], ["Si", 0.4997, 0.8331, 0.5575], ["Si", 0.5006, 0.3339, 0.5575], ["Si", 0.6672, 0.6671, 0.5565], ["Si", 0.833, 0.9995, 0.5578], ["Si", 0.6664, 0.1667, 0.5579], ["Si", 0.8333, 0.4999, 0.5577], ["Si", 0.999, 0.8324, 0.5575], ["Si", 0.0, 0.3331, 0.558], ["C", 0.1667, 0.5, 0.5434], ["C", 0.3333, 0.8333, 0.5434], ["C", 0.1667, 1.0, 0.5434], ["C", 0.3333, 0.3333, 0.5434], ["C", 0.5, 0.6667, 0.5434], ["C", 0.5, 0.1667, 0.5434], ["C", 0.6667, 0.5, 0.5434], ["C", 0.8333, 0.8333, 0.5434], ["C", 0.6667, 1.0, 0.5434], ["C", 0.8333, 0.3333, 0.5434], ["C", 0.0, 0.6667, 0.5434], ["C", 0.0, 0.1667, 0.5434], ["Si", 0.1667, 0.5, 0.501], ["Si", 0.3333, 0.8333, 0.501], ["Si", 0.1667, 1.0, 0.501], ["Si", 0.3333, 0.3333, 0.501], ["Si", 0.5, 0.6667, 0.501], ["Si", 0.5, 0.1667, 0.501], ["Si", 0.6667, 0.5, 0.501], ["Si", 0.8333, 0.8333, 0.501], ["Si", 0.6667, 1.0, 0.501], ["Si", 0.8333, 0.3333, 0.501], ["Si", 0.0, 0.6667, 0.501], ["Si", 0.0, 0.1667, 0.501], ["C", 0.1667, 0.6667, 0.4869], ["C", 0.3333, 0.0, 0.4869], ["C", 0.1667, 0.1667, 0.4869], ["C", 0.3333, 0.5, 0.4869], ["C", 0.5, 0.8333, 0.4869], ["C", 0.5, 0.3333, 0.4869], ["C", 0.6667, 0.6667, 0.4869], ["C", 0.8333, 0.0, 0.4869], ["C", 0.6667, 0.1667, 0.4869], ["C", 0.8333, 0.5, 0.4869], ["C", 0.0, 0.8333, 0.4869], ["C", 0.0, 0.3333, 0.4869], ["Si", 0.1667, 0.6667, 0.4446], ["Si", 0.3333, 0.0, 0.4446], ["Si", 0.1667, 0.1667, 0.4446], ["Si", 0.3333, 0.5, 0.4446], ["Si", 0.5, 0.8333, 0.4446], ["Si", 0.5, 0.3333, 0.4446], ["Si", 0.6667, 0.6667, 0.4446], ["Si", 0.8333, 0.0, 0.4446], ["Si", 0.6667, 0.1667, 0.4446], ["Si", 0.8333, 0.5, 0.4446], ["Si", 0.0, 0.8333, 0.4446], ["Si", 0.0, 0.3333, 0.4446], ["C", 1.0, 0.5, 0.4306], ["C", 0.1667, 0.8333, 0.4306], ["C", 0.0, 0.0, 0.4306], ["C", 0.1667, 0.3333, 0.4306], ["C", 0.3333, 0.6667, 0.4306], ["C", 0.3333, 0.1667, 0.4306], ["C", 0.5, 0.5, 0.4306], ["C", 0.6667, 0.8333, 0.4306], ["C", 0.5, 1.0, 0.4306], ["C", 0.6667, 0.3333, 0.4306], ["C", 0.8333, 0.6667, 0.4306], ["C", 0.8333, 0.1667, 0.4306], ["Si", 1.0, 0.5, 0.3882], ["Si", 0.1667, 0.8333, 0.3882], ["Si", 0.0, 0.0, 0.3882], ["Si", 0.1667, 0.3333, 0.3882], ["Si", 0.3333, 0.6667, 0.3882], ["Si", 0.3333, 0.1667, 0.3882], ["Si", 0.5, 0.5, 0.3882], ["Si", 0.6667, 0.8333, 0.3882], ["Si", 0.5, 1.0, 0.3882], ["Si", 0.6667, 0.3333, 0.3882], ["Si", 0.8333, 0.6667, 0.3882], ["Si", 0.8333, 0.1667, 0.3882], ["C", 0.1667, 0.6667, 0.3741], ["C", 0.3333, 0.0, 0.3741], ["C", 0.1667, 0.1667, 0.3741], ["C", 0.3333, 0.5, 0.3741], ["C", 0.5, 0.8333, 0.3741], ["C", 0.5, 0.3333, 0.3741], ["C", 0.6667, 0.6667, 0.3741], ["C", 0.8333, 0.0, 0.3741], ["C", 0.6667, 0.1667, 0.3741], ["C", 0.8333, 0.5, 0.3741], ["C", 0.0, 0.8333, 0.3741], ["C", 0.0, 0.3333, 0.3741], ["H", 0.1667, 0.6667, 0.3501], ["H", 0.3333, 0.0, 0.3501], ["H", 0.1667, 0.1667, 0.3501], ["H", 0.3333, 0.5, 0.3501], ["H", 0.5, 0.8333, 0.3501], ["H", 0.5, 0.3333, 0.3501], ["H", 0.6667, 0.6667, 0.3501], ["H", 0.8333, 0.0, 0.3501], ["H", 0.6667, 0.1667, 0.3501], ["H", 0.8333, 0.5, 0.3501], ["H", 0.0, 0.8333, 0.3501], ["H", 0.0, 0.3333, 0.3501], ["Si", 0.0006, 0.5024, 0.9984], ["Si", 0.1722, 0.8375, 0.0001], ["Si", 0.003, 0.9982, 0.0004], ["Si", 0.1662, 0.3361, 0.9999], ["Si", 0.3325, 0.6637, 0.9977], ["Si", 0.335, 0.1647, 0.0001], ["Si", 0.4957, 0.498, 0.9985], ["Si", 0.6637, 0.8307, 0.0091], ["Si", 0.5031, 0.0021, 0.9994], ["Si", 0.6713, 0.3324, 0.9996], ["Si", 0.8312, 0.6651, 1.0], ["Si", 0.8344, 0.1684, 0.0], ["C", 0.1684, 0.6674, 0.013], ["C", 0.3371, 0.0013, 0.0148], ["C", 0.1674, 0.1671, 0.0139], ["C", 0.3336, 0.5002, 0.014], ["C", 0.4978, 0.8324, 0.014], ["C", 0.5023, 0.3342, 0.0129], ["C", 0.664, 0.6637, 0.0143], ["C", 0.834, 0.9992, 0.0139], ["C", 0.6687, 0.1661, 0.0143], ["C", 0.8343, 0.501, 0.0141], ["C", 0.0002, 0.8317, 0.0139], ["C", 0.9992, 0.3347, 0.0137], ["Si", 0.1666, 0.6661, 0.0555], ["Si", 0.3342, 0.0005, 0.0564], ["Si", 0.1673, 0.1668, 0.0561], ["Si", 0.3329, 0.4996, 0.0559], ["Si", 0.4983, 0.8328, 0.057], ["Si", 0.5, 0.3333, 0.0556], ["Si", 0.6657, 0.6649, 0.0573], ["Si", 0.8338, 0.0004, 0.0574], ["Si", 0.6669, 0.1672, 0.0562], ["Si", 0.8342, 0.5002, 0.056], ["Si", 0.0007, 0.8327, 0.0561], ["Si", 0.9996, 0.3344, 0.0559], ["C", 0.1667, 0.5, 0.0704], ["C", 0.3333, 0.8333, 0.0704], ["C", 0.1667, 1.0, 0.0704], ["C", 0.3333, 0.3333, 0.0704], ["C", 0.5, 0.6667, 0.0704], ["C", 0.5, 0.1667, 0.0704], ["C", 0.6667, 0.5, 0.0704], ["C", 0.8333, 0.8333, 0.0704], ["C", 0.6667, 1.0, 0.0704], ["C", 0.8333, 0.3333, 0.0704], ["C", 0.0, 0.6667, 0.0704], ["C", 0.0, 0.1667, 0.0704], ["Si", 0.1667, 0.5, 0.1128], ["Si", 0.3333, 0.8333, 0.1128], ["Si", 0.1667, 1.0, 0.1128], ["Si", 0.3333, 0.3333, 0.1128], ["Si", 0.5, 0.6667, 0.1128], ["Si", 0.5, 0.1667, 0.1128], ["Si", 0.6667, 0.5, 0.1128], ["Si", 0.8333, 0.8333, 0.1128], ["Si", 0.6667, 1.0, 0.1128], ["Si", 0.8333, 0.3333, 0.1128], ["Si", 0.0, 0.6667, 0.1128], ["Si", 0.0, 0.1667, 0.1128], ["C", 0.1667, 0.6667, 0.1269], ["C", 0.3333, 0.0, 0.1269], ["C", 0.1667, 0.1667, 0.1269], ["C", 0.3333, 0.5, 0.1269], ["C", 0.5, 0.8333, 0.1269], ["C", 0.5, 0.3333, 0.1269], ["C", 0.6667, 0.6667, 0.1269], ["C", 0.8333, 0.0, 0.1269], ["C", 0.6667, 0.1667, 0.1269], ["C", 0.8333, 0.5, 0.1269], ["C", 0.0, 0.8333, 0.1269], ["C", 0.0, 0.3333, 0.1269], ["Si", 0.1667, 0.6667, 0.1692], ["Si", 0.3333, 0.0, 0.1692], ["Si", 0.1667, 0.1667, 0.1692], ["Si", 0.3333, 0.5, 0.1692], ["Si", 0.5, 0.8333, 0.1692], ["Si", 0.5, 0.3333, 0.1692], ["Si", 0.6667, 0.6667, 0.1692], ["Si", 0.8333, 0.0, 0.1692], ["Si", 0.6667, 0.1667, 0.1692], ["Si", 0.8333, 0.5, 0.1692], ["Si", 0.0, 0.8333, 0.1692], ["Si", 0.0, 0.3333, 0.1692], ["C", 1.0, 0.5, 0.1832], ["C", 0.1667, 0.8333, 0.1832], ["C", 0.0, 0.0, 0.1832], ["C", 0.1667, 0.3333, 0.1832], ["C", 0.3333, 0.6667, 0.1832], ["C", 0.3333, 0.1667, 0.1832], ["C", 0.5, 0.5, 0.1832], ["C", 0.6667, 0.8333, 0.1832], ["C", 0.5, 1.0, 0.1832], ["C", 0.6667, 0.3333, 0.1832], ["C", 0.8333, 0.6667, 0.1832], ["C", 0.8333, 0.1667, 0.1832], ["Si", 1.0, 0.5, 0.2256], ["Si", 0.1667, 0.8333, 0.2256], ["Si", 0.0, 0.0, 0.2256], ["Si", 0.1667, 0.3333, 0.2256], ["Si", 0.3333, 0.6667, 0.2256], ["Si", 0.3333, 0.1667, 0.2256], ["Si", 0.5, 0.5, 0.2256], ["Si", 0.6667, 0.8333, 0.2256], ["Si", 0.5, 1.0, 0.2256], ["Si", 0.6667, 0.3333, 0.2256], ["Si", 0.8333, 0.6667, 0.2256], ["Si", 0.8333, 0.1667, 0.2256], ["C", 0.1667, 0.6667, 0.2397], ["C", 0.3333, 0.0, 0.2397], ["C", 0.1667, 0.1667, 0.2397], ["C", 0.3333, 0.5, 0.2397], ["C", 0.5, 0.8333, 0.2397], ["C", 0.5, 0.3333, 0.2397], ["C", 0.6667, 0.6667, 0.2397], ["C", 0.8333, 0.0, 0.2397], ["C", 0.6667, 0.1667, 0.2397], ["C", 0.8333, 0.5, 0.2397], ["C", 0.0, 0.8333, 0.2397], ["C", 0.0, 0.3333, 0.2397], ["H", 0.1667, 0.6667, 0.2637], ["H", 0.3333, 0.0, 0.2637], ["H", 0.1667, 0.1667, 0.2637], ["H", 0.3333, 0.5, 0.2637], ["H", 0.5, 0.8333, 0.2637], ["H", 0.5, 0.3333, 0.2637], ["H", 0.6667, 0.6667, 0.2637], ["H", 0.8333, 0.0, 0.2637], ["H", 0.6667, 0.1667, 0.2637], ["H", 0.8333, 0.5, 0.2637], ["H", 0.0, 0.8333, 0.2637], ["H", 0.0, 0.3333, 0.2637], ["Lu", 0.6397, 0.1539, 0.6807], ["Si", 0.6642, 0.6532, 0.6702], ["O", 0.3986, 0.482, 0.8408], ["Lu", 0.6199, 0.021, 0.8072], ["O", 0.4598, 0.9492, 0.8931], ["Lu", 0.2125, 0.7439, 0.8022], ["O", 0.5058, 0.2447, 0.9121], ["O", 0.8134, 0.6606, 0.9637], ["O", 0.3608, 0.1619, 0.8448], ["Lu", 0.4732, 0.8022, 0.686], ["O", 0.8369, 0.3616, 0.7983], ["O", 0.9012, 0.8123, 0.9064], ["Si", 0.0213, 0.9633, 0.8905], ["O", 0.9588, 0.9565, 0.857], ["O", 0.3664, 0.4318, 0.7786], ["O", 0.7965, 0.6471, 0.6509], ["O", 0.0408, 0.3344, 0.7591], ["O", 0.9888, 0.6787, 0.7831], ["O", 0.8502, 0.5145, 0.9108], ["O", 0.9577, 0.3557, 0.888], ["O", 0.577, 0.5457, 0.8955], ["Lu", 0.2695, 0.0107, 0.6814], ["O", 0.6737, 0.3355, 0.6518], ["O", 0.3436, 0.6648, 0.962], ["Lu", 0.2729, 0.5224, 0.7446], ["O", 0.8366, 0.1563, 0.9634], ["O", 0.9947, 0.5061, 0.9617], ["O", 0.9938, 0.4972, 0.6515], ["O", 0.4732, 0.6716, 0.7212], ["O", 0.7553, 0.7701, 0.6976], ["Lu", 0.5092, 0.4101, 0.7439], ["Lu", 0.6432, 0.4609, 0.9329], ["Lu", 0.3005, 0.9455, 0.8611], ["O", 0.1343, 0.2924, 0.8499], ["Lu", 0.0724, 0.5909, 0.8756], ["O", 0.3296, 0.1544, 0.9636], ["Lu", 0.8885, 0.9371, 0.8067], ["O", 0.1865, 0.3391, 0.6508], ["O", 0.4751, 0.1844, 0.7038], ["Lu", 0.6816, 0.8109, 0.7424], ["O", 0.159, 0.5246, 0.8306], ["Lu", 0.1012, 0.1553, 0.7435], ["O", 0.1745, 0.0225, 0.7212], ["Lu", 0.3669, 0.0071, 0.9324], ["O", 0.4912, 0.9903, 0.6506], ["O", 0.7338, 0.6755, 0.8262], ["Lu", 0.5078, 0.6325, 0.8018], ["O", 0.9852, 0.6762, 0.7073], ["Lu", 0.4146, 0.0492, 0.7456], ["O", 0.622, 0.0913, 0.7629], ["Lu", 0.7218, 0.7308, 0.8709], ["O", 0.2394, 0.8922, 0.7682], ["Lu", 0.784, 0.5373, 0.7917], ["O", 0.2927, 0.3549, 0.908], ["O", 0.8299, 0.1569, 0.6514], ["O", 0.1172, 0.7608, 0.8443], ["O", 0.6667, 0.8646, 0.7906], ["Lu", 0.3727, 0.3549, 0.6774], ["Lu", 0.8499, 0.3251, 0.9302], ["Si", 0.2458, 0.4679, 0.853], ["Lu", 0.0169, 0.3199, 0.8058], ["O", 0.9798, 0.1518, 0.707], ["O", 0.338, 0.1799, 0.649], ["Lu", 0.8069, 0.9687, 0.9391], ["Lu", 0.4234, 0.3218, 0.8791], ["O", 0.3243, 0.6718, 0.6506], ["O", 0.1803, 0.8533, 0.9639], ["O", 0.1719, 0.7674, 0.9047], ["O", 0.6872, 0.3305, 0.9634], ["O", 0.4099, 0.9156, 0.8246], ["Lu", 0.182, 0.191, 0.938], ["O", 0.0896, 0.1402, 0.794], ["O", 0.3265, 0.8649, 0.7035], ["O", 0.3477, 0.6731, 0.7812], ["O", 0.1635, 0.8378, 0.6491], ["O", 0.9872, 0.0827, 0.9079], ["O", 0.5068, 0.9986, 0.9636], ["O", 0.9941, 0.9989, 0.9639], ["Si", 0.5985, 0.9294, 0.8932], ["O", 0.5963, 0.5069, 0.6945], ["Lu", 0.0208, 0.3342, 0.6814], ["O", 0.6504, 0.8906, 0.8619], ["Lu", 0.916, 0.1605, 0.8695], ["O", 0.2968, 0.3422, 0.7212], ["O", 0.6624, 0.98, 0.7032], ["Lu", 0.3079, 0.246, 0.8071], ["O", 0.6453, 0.6159, 0.7667], ["O", 0.2712, 0.5692, 0.8824], ["O", 0.1658, 0.3416, 0.9639], ["O", 0.9138, 0.9178, 0.7574], ["Lu", 0.0031, 0.7014, 0.9362], ["Lu", 0.8116, 0.2904, 0.7517], ["O", 0.5117, 0.5362, 0.6482], ["Lu", 0.0416, 0.8165, 0.7448], ["O", 0.191, 0.0291, 0.8988], ["Lu", 0.3936, 0.5749, 0.9247], ["O", 0.0122, 0.0001, 0.6502], ["O", 0.8455, 0.1145, 0.823], ["O", 0.5009, 0.5055, 0.9618], ["O", 0.1616, 0.5187, 0.7051], ["O", 0.5983, 0.8086, 0.9169], ["O", 0.6563, 0.8028, 0.6506], ["Lu", 0.7938, 0.4935, 0.6947], ["O", 0.4258, 0.2205, 0.7717], ["Lu", 0.1457, 0.675, 0.6806], ["Lu", 0.8489, 0.9855, 0.6787], ["O", 0.7326, 0.4376, 0.7447], ["O", 0.7391, 0.082, 0.9057], ["O", 0.8292, 0.3187, 0.7032]]}, "definitions": "The barrier for holes is the channel's valence edge less the insulator's, and that for electrons is the insulator's conduction edge less the channel's. By our own rule, the glass's valence edge passes over one filled level for every 20 anions, which in oxides usually puts it 0.2 to 0.7 eV under the highest, and with nitrogen can put it further. Its conduction edge passes over up to as many empty levels that are spread over fewer than ten atoms.", "run_times": ["r²SCAN and HSE06 on the channel's crystal (8 atoms): 8 s on 16 vCPUs (Intel Xeon).", "melt, quench and vibrations of the glass with PET-MAD, 6 runs (102 atoms): 2,100 to 2,197 s each on 4 vCPUs (AMD EPYC).", "r²SCAN relaxation of the glass in the DFT code, 6 runs (102 atoms): 210 to 1,377 s each on 16 vCPUs (AMD EPYC, Intel Xeon).", "levels of the glass in the DFT code, once with HSE06 and twice with dielectric-dependent PBE0, 6 runs (102 atoms): 785 to 1,165 s each on 16 vCPUs (AMD EPYC, Intel Xeon).", "melt and quench of the insulator on the channel with PET-MAD, 10 runs (277 atoms): 814 to 1,359 s each on 16 vCPUs (AMD EPYC, Intel Xeon).", "r²SCAN relaxation of the stack in the DFT code, 10 runs (373 atoms): 285 to 1,320 s each on 16 vCPUs (Intel Xeon)."]}